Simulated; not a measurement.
{"formula": "Sr2SnBiAs", "space_group": "P2_1/m", "property": "electric field gradients and quadrupole couplings", "method": {"name": "r²SCAN+rVV10", "program": "dft", "known_error": "In our tests on 74 crystals, 83 quadrupole couplings of various elements lay typically 10% from the measured ones, and within 25% four times in five, though small ones can be far off."}, "notes": ["The gradients are for atoms at rest. Vzz is the tensor's principal value of largest size. A coupling is the size of eQVzz/h, for the isotope's tabulated quadrupole moment Q (Stone, IAEA, INDC(NDS)-0833, 2021, and for Bi arXiv:2503.19488). A site's number counts its element's sites in the structure's order. The gradients are calculated with harder PAW data than usual, which can change the gradients at elements other than Bi by about a tenth.", "Spin–orbit coupling is left out, which can move the gradients at and beside Sn and Bi. In our tests it moved some heavy elements' by next to nothing, and Bi's in Bi₂Se₃ by over half.", "The remaining notes are on the crystal's structure and ground state.", "The ground state's two gaps alone don't show whether spin–orbit coupling has inverted the bands.", "Without spin–orbit coupling, the gap in r²SCAN+rVV10 of a compound of Pb, Bi or Po can be far wider than the real one, as it is in PbTe and Bi₂Te₃.", "With spin–orbit coupling a gap in r²SCAN+rVV10 is usually too narrow, unless the bands are inverted, so it needn't be nearer the real one than the gap without."], "structure": {"cell": {"a": 7.134, "b": 4.549, "c": 11.144, "beta": 105.68}, "sites": [["Sr", "2e", 0.1338, 0.25, 0.3718], ["Sr", "2e", 0.7739, 0.25, 0.0164], ["Sn", "2e", 0.3473, 0.25, 0.7788], ["Bi", "2e", 0.6383, 0.25, 0.3909], ["As", "2e", 0.9908, 0.25, 0.8195]], "relaxed_in": "r²SCAN+rVV10", "starting_structure": "a calculated one from the Alexandria database"}, "values": {"sites": {"Sr1": {"Vzz_1e21_V_per_m2": 2.82, "asymmetry": 0.63, "isotope": "87Sr", "quadrupole_coupling_size_MHz": 20.8, "highest_NQR_line_MHz": 3.36}, "Sr2": {"Vzz_1e21_V_per_m2": -3.27, "asymmetry": 0.15, "isotope": "87Sr", "quadrupole_coupling_size_MHz": 24.1, "highest_NQR_line_MHz": 4.01}, "Sn": {"Vzz_1e21_V_per_m2": -12.7, "asymmetry": 0.24}, "Bi": {"Vzz_1e21_V_per_m2": -78.2, "asymmetry": 0.17, "Vzz_axis": "at 88° to its shortest bond (to Sn)", "isotope": "209Bi", "quadrupole_coupling_size_MHz": 797, "highest_NQR_line_MHz": 133}, "As": {"Vzz_1e21_V_per_m2": 17.7, "asymmetry": 0.02, "isotope": "75As", "quadrupole_coupling_size_MHz": 133, "highest_NQR_line_MHz": 66.7}}}, "ground_state": {"method": "r²SCAN+rVV10", "program": "dft", "energy_above_hull_meV_per_atom": 54, "magnetic_order": "none"}, "notes_on_the_results": {"notes": ["By Löwdin's projections, Bi's p orbital along the axis of Vzz holds 1.48 electrons, and the two across it 1.04 each on average. These counts move charge from anions to cations, so they compare only between sites with like neighbours, and to about 0.03 electron. In our tests such counts followed large changes of a gradient, but not always those of about 10%."]}, "run_times": {"this_property": ["r²SCAN+rVV10 single point with electric field gradients (10 atoms, 120 k-points, 800 eV cutoff): 19 s on 16 vCPUs (AMD EPYC).", "r²SCAN+rVV10 single point (10 atoms, 120 k-points): 10 s on 16 vCPUs (AMD EPYC).", "Together these used 7.7 vCPU-minutes."]}}